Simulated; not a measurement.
{"formula": "Pt2AgSn", "space_group": "P4/mmm", "property": "optical response and colour of a metal", "method": {"name": "r²SCAN", "program": "dft", "known_error": "In our tests on 21 metals, its reflectance near 633 nm missed the measured one by 4 percentage points in the median, but by 19 to 28 in copper, TiN and AuAl₂, and in an earlier test by 38 in VN."}, "notes": ["The spectrum is that of independent particles, without local fields or spin–orbit coupling. The free electrons' damping isn't calculated, but taken as 0.1 eV. The transitions between bands are smeared by 0.1 eV, and their lifetimes, which would smooth peaks and dips, are left out.", "A reflectance is a flat surface's at normal incidence, and the colour is that of its mirror reflection in daylight. They and ε are means over polarisations. The film is free-standing and has that mean ε, and the sunlight is AM1.5G. The sphere is far smaller than the wavelength, and a value for a range is a mean over photon energy.", "r²SCAN puts the filled d bands of Ag too high, so any transitions from them begin too low, in a true metal by some tenths of an eV.", "The lowest plasmon is taken as the first energy at which ε₁ rises through zero with an ε₂ under 2, or under 5 if that zero is sharp. The strongest peak of energy loss can lie far higher. Over 8 eV ε₁ often grazes zero, so the plasmon can be many eV wide, and another zero could have counted. Its energy hasn't been tested against measurement."], "structure": {"cell": {"a": 4.132, "c": 3.951}, "sites": [["Pt", "2e", 0, 0.5, 0.5], ["Ag", "1a", 0, 0, 0], ["Sn", "1c", 0.5, 0.5, 0]], "relaxed_in": "r²SCAN", "starting_structure": "a calculated one from the Alexandria database"}, "values": {"unscreened_plasma_energy_of_free_electrons_eV": 6.16, "least_unscreened_plasma_energy_over_polarisations_eV": 5.22, "polarisation_of_plasmon_and_onset": "along c", "lowest_plasmon_eV": 20.06, "interband_onset_eV": null, "reflectance_percent": {"450 nm": 50, "550 nm": 52, "633 nm": 56, "650 nm": 57}, "permittivity_at_633_nm": {"ε1": -0.64, "ε2": 20}, "interband_ε2": {"0.5 eV": 23, "0.75 eV": 21, "1 eV": 8.7, "1.25 eV": 11, "1.5 eV": 16, "2 eV": 19, "3 eV": 14, "5 eV": 7.7}, "plasmonic_quality_−ε1/ε2_at_633_nm": 0.03, "colour_CIELAB": {"L*": 77, "a*": 3, "b*": 2, "C*": 4}, "sunlight_absorbed_by_an_opaque_piece_percent": 41, "daylight_through_a_10_nm_film_percent": 26, "width_of_hyperbolic_range_eV": 0.0, "absorption_of_a_small_sphere_in_water_um2_per_um3": {"400 to 700 nm": 15, "700 to 1350 nm": 6.3}, "mean_interband_ε2_from_800_to_2500_nm": 15}, "ground_state": {"method": "r²SCAN", "program": "dft", "energy_above_hull_meV_per_atom": 100, "magnetic_order": "none"}, "notes_on_the_results": {"notes": ["The free electrons' plasma energy is 6.16 eV (5.2 across c and 7.7 along c). The plasmon is given for light polarised along c, where the crystal conducts best. That polarisation's ε₁ first rises through zero at 2.98 eV, but with an ε₂ of 11 that is too damped to count as a plasmon. The lowest zero that is sharp, or has little loss, is the plasmon at 20.06 eV.", "Up to 8 eV, the mean ε₂ of the transitions between bands has a local peak of 22 at 1.8 eV. For light polarised along c, the ε₂ of the transitions between bands is already over 1 at 0.3 eV, the lowest energy that is looked at, so no onset is given. A clear window, in which it stays under 1 just above the plasmon, is looked for only where the plasmon lies under 5 eV.", "At 633 nm, by axis, ε is 2.5 + 22i across c and −7.0 + 16i along c. Depending on the polarisation, it reflects 54% across c and 60% along c, a contrast of 7 points by the unrounded values.", "Between 0.5 and 5 eV, a small sphere of it in water absorbs with its most prominent peak at 1.13 eV, where its cross-section for each volume is 7.9 μm² per μm³ and ε is −2.5 + 11i for the polarisation that absorbs most. By 5 eV that cross-section has risen further, to 56. The sphere's plasmon needs ε₁ near −3.5 and a small ε₂.", "From 1.17 eV to 2.83 eV, ε₁ is negative for one polarisation and positive for another, and that is the widest of several such stretches. But to count as hyperbolic it has to be larger in size than ε₂ in both, and no such range is 0.05 eV wide. Within that stretch it comes nearest at 1.42 eV, where ε is 9.7 + 15i across c and −9.9 + 15i along c."]}, "run_times": {"this_property": ["r²SCAN single point with independent-particle optics (4 atoms, 864 k-points, 67 bands, k·p interpolation between the k-points): 34 s on 4 vCPUs (AMD EPYC)."]}}